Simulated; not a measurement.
{"material": "amorphous SiO₂/largely crystalline HfO₂ with an oxide layer of 75% Dy and 25% Zr", "family": "dipole layers between amorphous silica and largely crystalline hafnia", "design": {"dopant": "Dy", "codopant": "Zr", "share": 25}, "added_cations_1e14_per_cm2": {"Dy": 5.44, "Zr": 1.81}, "method": "Learned potentials made this structure. NEP89 quenched the two films, and PET-MAD relaxed them, and then, with every mass set to 25 u, melted the middle of the stack at 5000 K, held it at 3200 K for 4.5 ps, cooled it to 1400 K in 9 ps and then to 100 K, and relaxed it. r²SCAN in our DFT code at 500 eV (PAW, Γ point, dipole correction) then relaxed it for up to 12 steps, towards 0.12 eV/Å. Atoms tagged 0 stayed where the potentials put them, and those tagged 2 moved as one body. The undoped stacks' and crystalline oxides' values were calculated beforehand in our DFT code, with the same PAW files. A threshold shift is the vacuum step of a blank, which is the same stack with a layer of HfO₂, less this stack's. The learned potential is poor for open 4f shells, so it melted Y in place of Dy, and only the DFT relaxation tells the two apart. There Dy is trivalent, with its 4f electrons held in the core, so their levels are left out of the gap.", "check_against_measurements": "This method missed its check: for six elements, differences between mean shifts were 0.32 V off, where 0.25 was allowed and predicting no change gives 0.44. That supports a large change's direction, and not its size. The other quantities are unchecked. Measured with Dy alone, in other stacks: about −0.25 V from a 1 nm cap, of which an unknown share reached the interface (Van Elshocht et al., Journal of Vacuum Science and Technology B 27, 209, 2009). No measured shift was compared for Zr.", "limits": "There is no silicon channel, gate metal or fixed charge, and the layer was put at the interface by hand. The potentials have no explicit long-range electrostatics. PET-MAD's energies favour large dipoles more than r²SCAN's do, so it probably exaggerates differences between layers. The slab's free faces can set its gap. The melt's height is fixed by an assumed volume for each oxide, which the added thickness mostly repeats.", "note": "This is one small glass. Its step scatters from glass to glass by 0.6 to 1.2 V, depending on the layer, so only the mean of many is a prediction. A state's shares are as our DFT code divides it among the atoms, and another division would give other shares.", "caution": "Some of these results are doubtful; see the notes after them.", "zero_of_the_shifts": "The blank only adds HfO₂ to HfO₂, which should shift nothing, yet its vacuum step lies 0.26 ± 0.05 V from that of the stack with no layer, for an unknown cause. So the zero of these shifts is unsure by about that much, and those from the blank were mostly more negative than the measured ones.", "threshold_shift_of_all_cells_V": {"mean": -0.361, "standard_error": 0.074, "cells": 127, "mean_from_the_stack_with_no_layer": -0.1}, "r2SCAN": {"vacuum_step_hafnia_less_silica_eV": -1.741, "slab_gap_eV": 4.016, "highest_filled_state_shares": {"O": 0.92, "Si": 0.0, "Hf": 0.0, "Dy": 0.07, "Zr": 0.01}, "lowest_empty_state_shares": {"O": 0.39, "Si": 0.0, "Hf": 0.61, "Dy": 0.0, "Zr": 0.0}, "threshold_shift_V": -0.117, "largest_force_left_eV_per_angstrom": 0.398, "dopants": {"Dy": {"effective_coordination_number": 5.26, "oxygen_bond_angstrom": 2.252, "share_of_its_oxygens_on_Si": 0.23, "share_of_its_oxygens_on_Hf": 0.77}, "Zr": {"effective_coordination_number": 5.25, "oxygen_bond_angstrom": 2.074, "share_of_its_oxygens_on_Si": 0.22, "share_of_its_oxygens_on_Hf": 0.44}}, "Si_O_Si_bridges": 44, "oxygens_on_one_Si": 8, "O_O_bonds": 0}, "structure_from_the_learned_potentials": {"cell_angstrom": [10.5, 10.5, 29.0], "elements": "O O Si O Si O O O O O Si Si O O O O O O O Si O O Si O O O O O Si O O O O Si O Si O Si O O Si O O O Si O O O Si O Si Si Si Si Si O O O O O O O O O Si Si Si Si O Si O Si Hf O O O Hf Hf O O O O O O Hf Hf O O O O O O O O O O O O O O O Hf Hf O O Hf Hf O O Hf Hf O O O Hf O O Hf Hf Hf O Hf O O O O O Hf O O Hf Hf O Hf O O O O Hf Hf O O Hf Hf O Dy O Zr O Zr Dy O Dy Dy O O O O O O Dy O Dy O O", "tags": "000100110111100000111011001101010000010101100100101111111100111110000000112212212121222121111221222222112111122221221122112121122211211112121112111111111111111111111", "positions_angstrom": [[3.497, 2.172, 6.186], [4.709, 10.22, 8.513], [0.591, 2.062, 8.548], [7.45, 2.563, 9.389], [2.102, 1.363, 6.196], [1.678, 7.81, 5.088], [0.809, 2.205, 10.136], [3.996, 5.442, 12.611], [9.574, 1.588, 8.204], [8.622, 0.301, 10.342], [6.853, 4.044, 9.751], [9.214, 5.405, 11.532], [5.534, 3.917, 10.729], [1.025, 2.388, 5.531], [9.637, 4.157, 6.279], [4.038, 8.484, 5.74], [7.383, 0.137, 8.155], [5.687, 0.768, 6.346], [4.751, 8.503, 10.628], [4.191, 4.767, 11.16], [9.91, 6.31, 10.37], [10.448, 8.305, 8.821], [4.544, 1.019, 9.496], [7.936, 4.763, 10.73], [1.365, 6.654, 7.469], [8.922, 6.267, 7.9], [8.138, 8.168, 9.791], [2.349, 7.889, 9.742], [2.509, 8.99, 5.846], [2.443, 0.077, 13.965], [2.26, 10.498, 5.321], [3.144, 1.27, 10.229], [4.19, 7.248, 8.117], [8.236, 1.189, 9.023], [9.948, 6.637, 5.553], [6.011, 10.142, 7.487], [7.526, 5.428, 5.859], [3.917, 7.477, 9.694], [5.747, 3.474, 6.261], [4.735, 9.765, 12.963], [4.978, 2.168, 6.801], [8.635, 6.508, 12.731], [1.941, 2.151, 12.515], [4.911, 2.234, 8.444], [9.001, 5.64, 6.408], [0.661, 7.252, 13.244], [5.216, 6.1, 6.221], [1.629, 1.094, 7.745], [2.2, 2.386, 10.947], [0.963, 3.523, 7.908], [5.459, 9.654, 11.524], [9.309, 7.21, 9.174], [8.345, 9.32, 10.948], [3.699, 9.586, 14.186], [9.68, 7.809, 13.155], [4.196, 5.99, 10.149], [4.366, 9.839, 15.671], [4.408, 6.931, 16.671], [6.573, 4.87, 8.314], [2.074, 9.091, 7.399], [1.333, 2.373, 15.09], [9.509, 8.942, 12.004], [3.772, 2.315, 14.552], [5.503, 0.595, 10.749], [2.368, 1.696, 14.007], [6.244, 4.941, 6.707], [4.938, 7.596, 6.749], [1.471, 7.997, 8.394], [6.199, 8.6, 7.021], [1.042, 6.544, 5.87], [1.518, 5.007, 5.586], [0.704, 3.779, 6.306], [8.217, 6.066, 18.533], [3.106, 9.789, 18.074], [6.346, 6.328, 22.097], [9.846, 3.805, 21.907], [6.396, 9.176, 19.744], [8.095, 5.213, 22.389], [8.091, 9.092, 23.842], [8.101, 4.976, 20.304], [6.345, 3.804, 21.905], [8.124, 10.173, 20.281], [2.845, 6.328, 22.098], [9.943, 2.078, 17.969], [4.595, 5.214, 22.389], [1.094, 10.466, 22.374], [8.098, 6.653, 23.909], [8.185, 7.035, 16.72], [9.844, 1.085, 22.089], [6.225, 9.86, 17.903], [9.572, 9.618, 17.899], [7.011, 0.854, 15.195], [4.546, 4.985, 20.312], [4.592, 9.093, 23.846], [4.595, 6.652, 23.912], [7.854, 2.48, 19.694], [6.342, 9.056, 21.893], [4.593, 3.839, 23.858], [9.845, 6.331, 22.087], [4.593, 1.397, 23.903], [9.845, 9.059, 21.891], [6.346, 7.803, 23.479], [2.842, 8.312, 16.581], [2.572, 7.255, 18.64], [2.845, 9.054, 21.892], [4.516, 6.113, 18.534], [9.609, 8.866, 19.743], [10.168, 7.187, 18.596], [4.6, 10.24, 20.226], [1.094, 5.213, 22.387], [9.845, 7.801, 23.474], [1.096, 3.84, 23.86], [1.094, 1.397, 23.905], [9.674, 4.674, 18.228], [2.845, 7.802, 23.48], [2.844, 1.08, 22.087], [4.688, 2.463, 19.705], [3.07, 8.847, 19.826], [9.845, 2.547, 23.487], [6.344, 2.546, 23.485], [9.166, 8.305, 14.654], [2.957, 3.387, 16.292], [8.093, 3.839, 23.861], [3.249, 8.031, 14.435], [2.843, 3.804, 21.904], [6.344, 5.214, 18.366], [4.874, 7.741, 19.68], [4.593, 10.464, 22.373], [1.09, 6.652, 23.909], [6.344, 1.08, 22.091], [10.122, 8.212, 16.504], [9.735, 3.185, 19.689], [8.094, 1.397, 23.907], [2.767, 3.326, 19.79], [1.155, 9.527, 16.362], [3.099, 4.667, 18.182], [1.207, 4.883, 20.088], [1.093, 9.092, 23.845], [1.133, 5.69, 18.174], [8.094, 10.467, 22.374], [6.306, 7.426, 14.661], [7.751, 4.065, 15.979], [6.326, 3.684, 19.855], [2.844, 2.546, 23.483], [1.232, 6.977, 16.441], [4.644, 0.995, 18.017], [1.074, 9.695, 20.009], [4.635, 6.233, 14.401], [2.902, 3.828, 10.827], [7.839, 5.869, 14.94], [1.114, 5.296, 13.822], [7.837, 7.713, 19.623], [0.978, 0.592, 18.111], [9.79, 3.36, 16.21], [10.274, 4.482, 12.261], [1.159, 4.28, 16.769], [9.793, 5.271, 14.962], [4.914, 2.856, 16.86], [6.125, 4.886, 14.237], [2.642, 2.045, 17.929], [6.102, 2.769, 15.102], [1.07, 2.228, 20.031], [6.661, 9.375, 15.747], [3.143, 5.024, 15.119], [6.986, 9.292, 11.833]]}, "structure_after_r2SCAN": {"cell_angstrom": [10.5, 10.5, 29.0], "elements": "O O Si O Si O O O O O Si Si O O O O O O O Si O O Si O O O O O Si O O O O Si O Si O Si O O Si O O O Si O O O Si O Si Si Si Si Si O O O O O O O O O Si Si Si Si O Si O Si Hf O O O Hf Hf O O O O O O Hf Hf O O O O O O O O O O O O O O O Hf Hf O O Hf Hf O O Hf Hf O O O Hf O O Hf Hf Hf O Hf O O O O O Hf O O Hf Hf O Hf O O O O Hf Hf O O Hf Hf O Dy O Zr O Zr Dy O Dy Dy O O O O O O Dy O Dy O O", "tags": "000100110111100000111011001101010000010101100100101111111100111110000000112212212121222121111221222222112111122221221122112121122211211112121112111111111111111111111", "positions_angstrom": [[3.497, 2.172, 6.186], [4.709, 10.22, 8.513], [0.591, 2.062, 8.548], [7.414, 2.524, 9.382], [2.102, 1.363, 6.196], [1.678, 7.81, 5.088], [0.756, 2.175, 10.131], [4.0, 5.418, 12.432], [9.574, 1.588, 8.204], [8.626, 0.278, 10.348], [6.873, 4.027, 9.718], [9.301, 5.34, 11.441], [5.534, 3.938, 10.646], [1.025, 2.388, 5.531], [9.637, 4.157, 6.279], [4.038, 8.484, 5.74], [7.383, 0.137, 8.155], [5.687, 0.768, 6.346], [4.841, 8.26, 10.554], [4.115, 4.642, 11.052], [9.926, 6.325, 10.325], [10.448, 8.305, 8.821], [4.522, 0.987, 9.493], [8.022, 4.652, 10.682], [1.365, 6.654, 7.469], [8.922, 6.267, 7.9], [8.12, 8.16, 9.756], [2.34, 7.915, 9.749], [2.509, 8.99, 5.846], [2.287, -0.612, 13.63], [2.26, 10.498, 5.321], [3.067, 1.138, 10.125], [4.19, 7.248, 8.117], [8.236, 1.189, 9.023], [9.948, 6.637, 5.553], [6.011, 10.142, 7.487], [7.526, 5.428, 5.859], [3.852, 7.338, 9.669], [5.747, 3.474, 6.261], [4.72, 9.304, 12.92], [4.978, 2.168, 6.801], [8.583, 6.33, 12.648], [1.758, 1.667, 12.425], [4.911, 2.234, 8.444], [9.001, 5.64, 6.408], [0.283, 7.163, 13.849], [5.216, 6.1, 6.221], [1.629, 1.094, 7.745], [2.136, 2.166, 10.959], [0.963, 3.523, 7.908], [5.431, 9.455, 11.475], [9.304, 7.223, 9.147], [8.347, 9.283, 10.93], [3.573, 8.986, 14.008], [9.4, 7.695, 13.206], [3.835, 5.774, 9.971], [4.174, 9.236, 15.516], [4.297, 6.237, 16.452], [6.573, 4.87, 8.314], [2.074, 9.091, 7.399], [1.207, 1.495, 15.008], [9.473, 8.795, 12.01], [3.631, 1.584, 14.342], [5.368, 0.464, 10.813], [2.206, 0.998, 13.821], [6.244, 4.941, 6.707], [4.938, 7.596, 6.749], [1.471, 7.997, 8.394], [6.199, 8.6, 7.021], [1.042, 6.544, 5.87], [1.518, 5.007, 5.586], [0.704, 3.779, 6.306], [8.122, 5.279, 18.211], [2.995, 9.074, 17.853], [6.238, 5.45, 21.802], [9.738, 2.927, 21.613], [6.287, 8.378, 19.451], [7.988, 4.335, 22.095], [7.983, 8.214, 23.548], [8.033, 4.152, 19.988], [6.238, 2.926, 21.611], [8.013, 9.353, 19.998], [2.737, 5.449, 21.804], [9.85, 1.352, 17.666], [4.487, 4.336, 22.094], [0.986, 9.587, 22.08], [7.99, 5.775, 23.615], [8.242, 6.261, 16.414], [9.736, 0.206, 21.794], [6.122, 9.11, 17.634], [9.489, 8.869, 17.622], [6.85, 0.294, 15.006], [4.41, 4.156, 20.01], [4.485, 8.215, 23.552], [4.487, 5.774, 23.618], [7.739, 1.688, 19.354], [6.234, 8.178, 21.599], [4.485, 2.961, 23.564], [9.737, 5.452, 21.793], [4.485, 0.519, 23.609], [9.738, 8.181, 21.597], [6.238, 6.924, 23.185], [2.742, 7.639, 16.368], [2.444, 6.497, 18.374], [2.737, 8.176, 21.598], [4.39, 5.33, 18.275], [9.511, 8.07, 19.438], [10.09, 6.411, 18.357], [4.504, 9.426, 19.957], [0.986, 4.335, 22.093], [9.738, 6.923, 23.18], [0.988, 2.961, 23.565], [0.986, 0.518, 23.611], [9.595, 3.901, 17.904], [2.737, 6.924, 23.185], [2.736, 0.202, 21.793], [4.589, 1.66, 19.402], [2.962, 8.069, 19.554], [9.737, 1.668, 23.192], [6.237, 1.668, 23.191], [8.712, 8.262, 14.602], [2.817, 2.669, 16.028], [7.986, 2.961, 23.567], [3.15, 7.41, 14.237], [2.735, 2.925, 21.609], [6.228, 4.473, 18.094], [4.757, 6.946, 19.389], [4.485, 9.586, 22.079], [0.982, 5.774, 23.615], [6.236, 0.202, 21.796], [10.035, 7.578, 16.131], [9.621, 2.425, 19.389], [7.986, 0.519, 23.613], [2.655, 2.53, 19.487], [1.093, 8.84, 16.124], [2.932, 3.915, 17.885], [1.08, 4.064, 19.786], [0.986, 8.214, 23.551], [1.002, 4.942, 17.874], [7.987, 9.589, 22.079], [6.276, 6.758, 14.547], [7.601, 3.382, 15.772], [6.219, 2.883, 19.542], [2.737, 1.668, 23.189], [1.144, 6.257, 16.142], [4.546, 0.24, 17.685], [0.963, 8.927, 19.755], [4.601, 5.638, 14.301], [2.928, 3.551, 11.009], [7.719, 5.138, 14.706], [1.057, 5.1, 13.98], [7.72, 6.922, 19.276], [0.868, -0.139, 17.861], [9.667, 2.606, 15.9], [10.484, 4.531, 12.11], [1.026, 3.668, 16.315], [9.612, 4.515, 14.648], [4.78, 2.186, 16.623], [6.02, 4.232, 13.939], [2.531, 1.32, 17.664], [5.932, 2.146, 14.85], [0.951, 1.428, 19.742], [6.618, 8.799, 15.498], [3.115, 4.303, 14.846], [6.985, 9.241, 11.801]]}, "notes_on_the_results": {"known_limit": "Where our DFT code holds a lanthanide's 4f shell in the core, it uses pslibrary's PAW files with an added f projector. That projector was set by agreement with VASP, so a repeat in VASP isn't wholly independent. "}, "run_times": ["melt and quench of 2 cells with the learned potential PET-MAD, 64 runs (165 atoms): 3,005 to 5,240 s each on 4 vCPUs (AMD EPYC).", "r²SCAN relaxation in our DFT code, 128 runs (165 atoms): 149 to 958 s each on 16 vCPUs (AMD EPYC, Intel Xeon).", "HSE06 single point in our DFT code, 4 runs (165 atoms): 611 to 1,019 s each on 16 vCPUs (AMD EPYC, Intel Xeon)."]}